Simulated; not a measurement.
{"formula": "CsPbMgCl6", "space_group": "P312", "property": "refractive index and optical absorption", "method": {"name": "r²SCAN+rVV10 by independent particles, moved to HSE06's gap, without excitons, local fields, phonons or spin–orbit coupling", "program": "dft", "known_error": "We have no test on magnets, and in our tests on 54 other crystals with direct gaps over 1.2 eV, it missed the refractive index measured below the gap by 3% on average."}, "notes": ["The onsets share the error of HSE06's gap. We have no test on such magnets, and in our tests on 44 magnetic insulators of 3d metals HSE06 missed the measured gap by 0.7 eV on average.", "The remaining notes are on the crystal's structure and ground state.", "r²SCAN+rVV10 can choose the wrong magnetic order, or give one to a crystal that really has none."], "caution": "Some of these results are doubtful; see the notes after them.", "structure": {"cell": {"a": 6.752, "c": 7.677}, "sites": [["Cs", "1a", 0, 0, 0], ["Pb", "1d", "1/3", "2/3", 0.5], ["Mg", "1f", "2/3", "1/3", 0.5], ["Cl", "6l", 0.382, 0.0226, 0.3054]], "relaxed_in": "r²SCAN+rVV10", "starting_structure": "a calculated one from the Alexandria database"}, "values": {"refractive_index_at_long_wavelengths": 1.85, "electronic_permittivity": 3.42, "refractive_index_at_589_nm": 2.21, "refractive_index_at_589_nm_by_polarisation": {"across c": 2.32, "along c": 1.96}, "birefringence_at_long_wavelengths": 0.062, "birefringence_at_589_nm": 0.359, "abbe_number": null, "onset_of_direct_absorption_at_1_per_μm_eV": 0.92, "onset_above_band_gap_eV": 0.16, "onset_of_direct_absorption_at_10_per_μm_eV": 2.21, "direct_absorption_at_589_nm_per_μm": 2.4, "efficiency_of_an_ideal_solar_cell_0.5_μm_thick_by_direct_absorption_percent": 6.6}, "ground_state": {"method": "r²SCAN+rVV10", "program": "dft", "energy_above_hull_meV_per_atom": 106, "magnetic_order": "antiferromagnetic", "kind_of_order_is_decided_in_this_method": false}, "notes_on_the_results": {"notes": ["Every transition is moved up by 0.51 eV, which makes the least direct gap 0.92 eV, as in HSE06. The band gap in HSE06 is 0.76 eV, and without phonons nothing is absorbed between the two.", "The transition across r²SCAN+rVV10's least direct gap is weak: its Kane energy 2|p|²/m is 0.03 eV, as a mean over polarisations (0.00 across c and 0.08 along c). The first transition at that point whose mean Kane energy is 1 eV or more lies 1.26 eV higher.", "Up to 8 eV, the mean ε₂, smoothed by 0.1 eV, has 5 peaks, of which the lowest in energy and the most prominent are 2.4 at 2.6 eV, 2.9 at 4.2 eV, 1.8 at 5.9 eV and 4.2 at 7.8 eV.", "Light of 589 nm lies above the direct gap, so the index there is the real part of a complex one, which we haven't tested and which can change fast with the wavelength. The mean index rises by 0.1003 from 656 to 486 nm, for an Abbe number of 12.1, which doesn't count, since the crystal absorbs at or near those wavelengths.", "Sunlight (AM1.5G) offers 56.8 mA/cm² above the band gap of 0.76 eV, of which a film 500 nm thick on a mirror, with no reflection at its front, absorbs 15.9 by direct transitions. With only the radiative loss of a perfect absorber with that gap, a film's efficiency would be 6.6%. That is as uncertain as the absorption near the edge.", "The shift exceeds the gap that it corrects, so the strength of the absorption near the edge is uncertain. Where that absorption is strong, the index is uncertain too, even at long wavelengths. In a magnet one shift for all transitions is crude, and those within an ion's own shell, which colour many such crystals, are missing. If p, d or f levels of Pb form a band edge, spin–orbit coupling mixes them, which can brighten a weak or forbidden transition, though not one that parity forbids.", "The remaining notes are on the crystal's structure and ground state.", "The magnetic order is undecided, since the lowest states are too close to rank with confidence.", "The gap depends on the order: in r²SCAN+rVV10 and on the same k-points, another state, with a net moment of 1.0 μB per formula unit, has a gap that is 0.10 eV narrower.", "In r²SCAN+rVV10, a gap as narrow as this crystal's is often half the real one, or less.", "By the formula's charges, its Pb has a partly filled s shell, so in the real crystal those ions may split into two valences, and have no moments. In our tests the lowest forms of BaBiO₃, SrBiO₃ and BiO₂ had two Bi sites and no moments."]}, "run_times": {"this_property": ["HSE06 single point with band energies, 2 runs (18 atoms, 12 k-points, bands at 3 k-points, spin-polarised): 1.9 to 3.1 min each on 16 vCPUs (Intel Xeon).", "r²SCAN+rVV10 single point with independent-particle optics (18 atoms, 75 k-points, 179 bands, k·p interpolation between the k-points, spin-polarised): 98 s on 16 vCPUs (Intel Xeon).", "r²SCAN+rVV10 single point with independent-particle optics (18 atoms, 75 k-points, 1 k-point for the optics, 25 empty bands, spin-polarised): 54 s on 16 vCPUs (Intel Xeon).", "Together these used 2.0 vCPU-hours."]}}